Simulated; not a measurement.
{"formula": "Cm2Zr2O7", "space_group": "Fd-3m", "property": "band gap", "method": {"name": "HSE06, without phonons or spin–orbit coupling, but for the values that name the coupling", "program": "dft", "known_error": "We have no test on such magnets, and in our tests on four magnetic dioxides of actinides HSE06 missed the measured gap by 0.3 eV on average."}, "notes": ["That is with the moments along c, and is only an estimate, since a magnet's band edges may be other states in the two methods.", "The remaining notes are on the crystal's structure and ground state.", "Nearly all the compounds of Cm from which the hull is built are copies of like elements' compounds, so a missing competing phase is likelier than usual.", "r²SCAN can choose the wrong magnetic order, or give one to a crystal that really has none."], "structure": {"origin_choice": 2, "cell": {"a": 10.676}, "sites": [["Cm", "16c", 0, 0, 0], ["Zr", "16d", 0.5, 0.5, 0.5], ["O", "8a", 0.125, 0.125, 0.125], ["O", "48f", 0.415, 0.125, 0.125]], "relaxed_in": "r²SCAN", "starting_structure": "a guess, made by putting other elements into another crystal's structure, with its cell estimated from like compounds, by learned potentials and a fit to DFT's volumes"}, "values": {"band_gap_eV": 4.08, "gap_type": "indirect", "valence_top_at": "X", "conduction_bottom_at": "Γ", "least_direct_gap_eV": 4.23, "least_direct_gap_at": "Γ", "band_gap_with_spin_orbit_eV": 3.68}, "ground_state": {"method": "r²SCAN", "program": "dft", "energy_above_hull_meV_per_atom": 0, "band_gap_eV": 2.82, "band_gap_with_spin_orbit_eV": 2.41, "magnetic_order": "antiferromagnetic"}, "notes_on_the_results": {"notes": ["The gap with spin–orbit coupling is HSE06's, less the 0.40 eV that the coupling takes from the gap in r²SCAN on this structure."]}, "run_times": {"this_property": ["HSE06 single point with band energies (22 atoms, 3×3×3 k-mesh, bands at 4 k-points, spin-polarised): 2.3 min on 16 vCPUs (AMD EPYC)."]}}